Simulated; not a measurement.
{"material": "amorphous AlN on 3C-SiC", "family": "amorphous insulators on silicon, germanium and other cubic channels", "design": {"channel": "3C-SiC", "host": "Al", "guest": null, "share": 0.4, "nitrogen": 1}, "what": "one periodic stack of partly crystallised AlN and 3C-SiC(001), with two interfaces", "formula": "Al62C60N74O2Si70", "method": "A stack is periodic, with two abrupt interfaces on 3C-SiC(001), and has no native oxide, interlayer, hydrogen or fixed charge. Both of the channel's faces end in Si. The insulator has just enough extra anions to take the electrons of the faces' cut bonds. The insulator was melted and quenched between the faces by the learned potential PET-MAD, with every mass set to 25 u, under restraints that keep the channel whole, its back bonds free of anions, the anions apart and the film unpolarised. Then r²SCAN relaxed it for up to about eight steps at one k-point, with the channel's inner planes held, and lined up the two sides by the potentials at their atoms. The insulator's edges are medians over 6 cells of the glass alone, which PET-MAD quenched and r²SCAN relaxed. They are from PBE0 with 1/ε∞ of exact exchange, in one snapshot of PET-MAD's zero-point and 300 K vibrations. The channel's edges are HSE06's at r²SCAN's lattice, with the valence edge raised as spin–orbit coupling raises r²SCAN's. The code is our DFT code, but for the channel's lattice and spin–orbit shift and the glass's ε∞, which are VASP's.", "check_against_measurements": {"summary": "This method failed its check, against internal photoemission from one group on 12 channels and photoemission from seven groups on silicon. Between channels, a change in the insulator's conduction edge over the channel's valence edge was 0.68 eV off (root mean square), where 0.5 was allowed and predicting no change gives 0.70. A change of insulator was 0.69 eV off for electrons, against 0.64, and 0.87 for holes, against 0.92. Without silica, both were about twice as far off as predicting no change. Against internal photoemission, the conduction edges of insulators other than silica lay 0.5 eV too low on silicon, on average, and 0.5 eV too high on germanium. Barriers for holes were 0.7 eV too high on average, and Al₂O₃'s and HfO₂'s on silicon 0.9 to 2.3 eV too high. Nine of the alloy channels weren't compared, SiGe among them. The channel's gap, which the barrier for electrons subtracts, is unchecked, as are the density, the permittivity and the bonds.", "properties": {}}, "caveats": ["The potential feels no long-range field, and it sets where the ions near the interface end up, and so the interface's dipole. Melting eight pairs again in r²SCAN moved their mean barriers by up to 0.7 eV, and the standard errors leave that out.", "A stack has a gap if r²SCAN gives it over 0.3 eV at its one k-point. The others are averaged in, and the mean is unsound if they are the majority.", "By our own rule, a cell is partly crystallised if its cations' strongest Bragg peak is over half a perfect crystal's. Glassy ones have 0.15 to 0.4 of it, and some lie between.", "The hybrid's gaps of these glasses can miss those of real films by about 2 eV either way. Silica's is 9.9 eV against a measured 8.9 (Afanas'ev and Stesmans, 2000)."], "this_stack": {"electron_barrier_ev": 1.776, "hole_barrier_ev": -0.359, "r2scan_gap_at_one_k_point_ev": 1.084}, "mean_of_all_stacks": {"electron_barrier_ev": 1.843, "hole_barrier_ev": -0.426, "percent_with_a_gap": 70.0}, "partly_crystallised": true, "strongest_bragg_peak_of_the_cations": 0.584, "mean_atom_of_the_channel_faces": {"bonds_to_insulator_anions": 2.0, "bonds_to_insulator_cations": 0.0, "bonds_along_the_face": 0.0, "share_with_under_four_bonds": 0.0}, "largest_force_left_ev_angstrom": 0.078, "quench_ps": 13.8, "structure_from_learned_potential": {"lattice_angstrom": [[8.708, 4.354, 0.0], [-4.354, 8.708, 0.0], [0.0, 0.0, 31.249]], "sites_fractional": [["Si", 0.9996, 0.0057, 0.4188], ["Si", 0.2915, 0.1033, 0.4192], ["Si", 0.1949, 0.4031, 0.4178], ["Si", 0.5008, 0.5046, 0.418], ["Si", 0.3913, 0.8029, 0.4181], ["Si", 0.6959, 0.9051, 0.418], ["Si", 0.5995, 0.2057, 0.419], ["Si", 0.8924, 0.3019, 0.4182], ["Si", 0.7921, 0.6026, 0.4185], ["Si", 0.0991, 0.7043, 0.4185], ["C", 0.248, 0.2536, 0.3837], ["C", 0.3457, 0.954, 0.3843], ["C", 0.447, 0.653, 0.3832], ["C", 0.548, 0.3528, 0.384], ["C", 0.6454, 0.0531, 0.3838], ["C", 0.7487, 0.7545, 0.3838], ["C", 0.8465, 0.4531, 0.3841], ["C", 0.9471, 0.1528, 0.3832], ["C", 0.0474, 0.8532, 0.3844], ["C", 0.1449, 0.5518, 0.3836], ["Si", 0.0984, 0.2005, 0.3484], ["Si", 0.198, 0.9009, 0.3486], ["Si", 0.2981, 0.6006, 0.3484], ["Si", 0.399, 0.301, 0.3485], ["Si", 0.4973, 0.0005, 0.3486], ["Si", 0.5986, 0.7009, 0.3485], ["Si", 0.6985, 0.4007, 0.3484], ["Si", 0.7981, 0.1008, 0.3485], ["Si", 0.8991, 0.8014, 0.3486], ["Si", 0.9972, 0.5001, 0.3484], ["C", 0.15, 0.05, 0.3135], ["C", 0.45, 0.15, 0.3135], ["C", 0.35, 0.45, 0.3135], ["C", 0.65, 0.55, 0.3135], ["C", 0.55, 0.85, 0.3135], ["C", 0.85, 0.95, 0.3135], ["C", 0.75, 0.25, 0.3135], ["C", 0.05, 0.35, 0.3135], ["C", 0.95, 0.65, 0.3135], ["C", 0.25, 0.75, 0.3135], ["Si", 0.0, 0.0, 0.2787], ["Si", 0.3, 0.1, 0.2787], ["Si", 0.2, 0.4, 0.2787], ["Si", 0.5, 0.5, 0.2787], ["Si", 0.4, 0.8, 0.2787], ["Si", 0.7, 0.9, 0.2787], ["Si", 0.6, 0.2, 0.2787], ["Si", 0.9, 0.3, 0.2787], ["Si", 0.8, 0.6, 0.2787], ["Si", 0.1, 0.7, 0.2787], ["C", 0.25, 0.25, 0.2438], ["C", 0.35, 0.95, 0.2438], ["C", 0.45, 0.65, 0.2438], ["C", 0.55, 0.35, 0.2438], ["C", 0.65, 0.05, 0.2438], ["C", 0.75, 0.75, 0.2438], ["C", 0.85, 0.45, 0.2438], ["C", 0.95, 0.15, 0.2438], ["C", 0.05, 0.85, 0.2438], ["C", 0.15, 0.55, 0.2438], ["Si", 0.1, 0.2, 0.209], ["Si", 0.2, 0.9, 0.209], ["Si", 0.3, 0.6, 0.209], ["Si", 0.4, 0.3, 0.209], ["Si", 0.5, 1.0, 0.209], ["Si", 0.6, 0.7, 0.209], ["Si", 0.7, 0.4, 0.209], ["Si", 0.8, 0.1, 0.209], ["Si", 0.9, 0.8, 0.209], ["Si", 1.0, 0.5, 0.209], ["C", 0.15, 0.05, 0.1742], ["C", 0.45, 0.15, 0.1742], ["C", 0.35, 0.45, 0.1742], ["C", 0.65, 0.55, 0.1742], ["C", 0.55, 0.85, 0.1742], ["C", 0.85, 0.95, 0.1742], ["C", 0.75, 0.25, 0.1742], ["C", 0.05, 0.35, 0.1742], ["C", 0.95, 0.65, 0.1742], ["C", 0.25, 0.75, 0.1742], ["Si", 0.0, 0.0, 0.1393], ["Si", 0.3, 0.1, 0.1393], ["Si", 0.2, 0.4, 0.1393], ["Si", 0.5, 0.5, 0.1393], ["Si", 0.4, 0.8, 0.1393], ["Si", 0.7, 0.9, 0.1393], ["Si", 0.6, 0.2, 0.1393], ["Si", 0.9, 0.3, 0.1393], ["Si", 0.8, 0.6, 0.1393], ["Si", 0.1, 0.7, 0.1393], ["C", 0.25, 0.25, 0.1045], ["C", 0.35, 0.95, 0.1045], ["C", 0.45, 0.65, 0.1045], ["C", 0.55, 0.35, 0.1045], ["C", 0.65, 0.05, 0.1045], ["C", 0.75, 0.75, 0.1045], ["C", 0.85, 0.45, 0.1045], ["C", 0.95, 0.15, 0.1045], ["C", 0.05, 0.85, 0.1045], ["C", 0.15, 0.55, 0.1045], ["Si", 0.102, 0.1974, 0.0693], ["Si", 0.2019, 0.8979, 0.0697], ["Si", 0.3019, 0.5973, 0.0696], ["Si", 0.4025, 0.2961, 0.0694], ["Si", 0.5018, 0.997, 0.0694], ["Si", 0.6006, 0.6984, 0.0695], ["Si", 0.7008, 0.3976, 0.0694], ["Si", 0.8014, 0.0964, 0.0693], ["Si", 0.9014, 0.7974, 0.0697], ["Si", 0.0013, 0.4983, 0.0694], ["C", 0.1548, 0.0471, 0.034], ["C", 0.4549, 0.1461, 0.0335], ["C", 0.3529, 0.4452, 0.0337], ["C", 0.6516, 0.5483, 0.035], ["C", 0.5516, 0.8477, 0.0341], ["C", 0.8533, 0.9451, 0.0341], ["C", 0.7528, 0.2456, 0.0342], ["C", 0.0537, 0.3481, 0.0333], ["C", 0.9531, 0.6469, 0.034], ["C", 0.254, 0.7468, 0.0345], ["Si", 0.0054, 0.9912, 0.9999], ["Si", 0.307, 0.0911, 0.999], ["Si", 0.2048, 0.3921, 0.9994], ["Si", 0.5055, 0.496, 0.0003], ["Si", 0.4022, 0.798, 0.9991], ["Si", 0.7052, 0.8906, 0.999], ["Si", 0.6071, 0.1927, 0.9985], ["Si", 0.9012, 0.301, 0.9994], ["Si", 0.8027, 0.5987, 0.9991], ["Si", 0.1024, 0.7007, 0.0008], ["Al", 0.7555, 0.5975, 0.5526], ["Al", 0.8884, 0.3121, 0.563], ["N", 0.6975, 0.8338, 0.6681], ["Al", 0.49, 0.0096, 0.4896], ["N", 0.7318, 0.2856, 0.593], ["N", 0.4442, 0.1577, 0.4503], ["Al", 0.5967, 0.2305, 0.5563], ["Al", 0.2919, 0.1078, 0.5569], ["N", 0.7595, 0.0364, 0.7478], ["N", 0.4514, 0.6441, 0.9682], ["N", 0.9618, 0.0958, 0.6739], ["N", 0.8352, 0.9633, 0.592], ["N", 0.4401, 0.6635, 0.521], ["Al", 0.8852, 0.1838, 0.7222], ["Al", 0.1893, 0.3906, 0.7042], ["Al", 0.3051, 0.5945, 0.9284], ["Al", 0.3937, 0.3102, 0.4903], ["Al", 0.8542, 0.8861, 0.7688], ["N", 0.5408, 0.8278, 0.8924], ["N", 0.1301, 0.5538, 0.6721], ["N", 0.9438, 0.8189, 0.7169], ["Al", 0.6463, 0.1714, 0.8688], ["Al", 0.099, 0.1873, 0.6367], ["N", 0.9851, 0.8448, 0.8138], ["N", 0.8959, 0.466, 0.8285], ["N", 0.762, 0.3075, 0.745], ["N", 0.0522, 0.3041, 0.7394], ["N", 0.0647, 0.0245, 0.8985], ["N", 0.3586, 0.4389, 0.7312], ["Al", 0.0929, 0.199, 0.4889], ["N", 0.6284, 0.5794, 0.5961], ["N", 0.2227, 0.7028, 0.7539], ["Al", 0.1936, 0.9016, 0.6221], ["N", 0.3278, 0.4683, 0.5945], ["Al", 0.2151, 0.4064, 0.8648], ["N", 0.4877, 0.1478, 0.9], ["Al", 0.5888, 0.7027, 0.486], ["N", 0.6487, 0.6013, 0.7291], ["N", 0.7259, 0.7709, 0.8035], ["N", 0.3588, 0.9462, 0.9675], ["Al", 0.1839, 0.4074, 0.5603], ["N", 0.3459, 0.4528, 0.4492], ["Al", 0.2983, 0.6072, 0.4859], ["N", 0.9558, 0.1451, 0.9704], ["Al", 0.3146, 0.5459, 0.7797], ["N", 0.4246, 0.6696, 0.6652], ["N", 0.1401, 0.0684, 0.4471], ["Al", 0.6315, 0.1816, 0.7662], ["Al", 0.3398, 0.7791, 0.708], ["N", 0.0899, 0.3413, 0.8999], ["Al", 0.6841, 0.8564, 0.8546], ["N", 0.9421, 0.1634, 0.5233], ["N", 0.5429, 0.8583, 0.4496], ["N", 0.2399, 0.7523, 0.5904], ["Al", 0.1021, 0.1788, 0.7812], ["N", 0.6438, 0.0653, 0.5213], ["Al", 0.9376, 0.3262, 0.869], ["Al", 0.9838, 0.0074, 0.5598], ["Al", 0.822, 0.0893, 0.9263], ["Al", 0.792, 0.4766, 0.7256], ["N", 0.2492, 0.7415, 0.4464], ["N", 0.1667, 0.0183, 0.7576], ["Al", 0.9894, 0.4748, 0.6424], ["N", 0.6263, 0.2693, 0.8202], ["N", 0.773, 0.0062, 0.8729], ["Al", 0.3743, 0.993, 0.7678], ["Al", 0.8061, 0.9896, 0.6479], ["N", 0.1987, 0.4304, 0.8093], ["Al", 0.5314, 0.0398, 0.6192], ["Al", 0.7187, 0.4073, 0.9302], ["Al", 0.0743, 0.9644, 0.7058], ["Al", 0.7994, 0.3213, 0.8037], ["N", 0.7409, 0.7412, 0.9699], ["N", 0.5292, 0.3707, 0.6648], ["Al", 0.0684, 0.6708, 0.7203], ["N", 0.2133, 0.8801, 0.6772], ["Al", 0.6954, 0.9124, 0.5575], ["Al", 0.7928, 0.7063, 0.6955], ["Al", 0.4966, 0.5269, 0.6984], ["Al", 0.6103, 0.9667, 0.7113], ["Al", 0.524, 0.4926, 0.8566], ["Al", 0.9922, 0.5064, 0.4899], ["Al", 0.2768, 0.6112, 0.6323], ["N", 0.3718, 0.4447, 0.8952], ["N", 0.8452, 0.9548, 0.4503], ["N", 0.2575, 0.2562, 0.667], ["N", 0.3505, 0.9662, 0.524], ["Al", 0.7932, 0.117, 0.4891], ["N", 0.8467, 0.4482, 0.9724], ["Al", 0.1677, 0.8537, 0.7928], ["N", 0.5569, 0.3469, 0.9688], ["N", 0.4825, 0.8523, 0.7407], ["Al", 0.4166, 0.2904, 0.9279], ["O", 0.1709, 0.5489, 0.9723], ["N", 0.8236, 0.5118, 0.6661], ["Al", 0.3937, 0.8179, 0.5555], ["N", 0.1506, 0.5561, 0.52], ["Al", 0.1217, 0.7236, 0.5462], ["Al", 0.5716, 0.7095, 0.7732], ["N", 0.1426, 0.0566, 0.5937], ["O", 0.6357, 0.0775, 0.6627], ["N", 0.2358, 0.2605, 0.5226], ["Al", 0.8906, 0.8057, 0.4892], ["N", 0.9442, 0.6544, 0.4504], ["N", 0.4768, 0.1271, 0.7391], ["N", 0.5243, 0.37, 0.5251], ["N", 0.0418, 0.3475, 0.601], ["Al", 0.3834, 0.779, 0.8553], ["N", 0.06, 0.8438, 0.9713], ["Al", 0.4203, 0.2692, 0.7063], ["Al", 0.3881, 0.3188, 0.6266], ["N", 0.75, 0.2445, 0.4467], ["N", 0.019, 0.855, 0.5263], ["Al", 0.5021, 0.9864, 0.9263], ["N", 0.7325, 0.7577, 0.5203], ["N", 0.6515, 0.5417, 0.8966], ["N", 0.7866, 0.2601, 0.9016], ["N", 0.4564, 0.6195, 0.8164], ["N", 0.9376, 0.5752, 0.7535], ["N", 0.4389, 0.1715, 0.5917], ["Al", 0.4805, 0.5144, 0.5594], ["Al", 0.577, 0.7352, 0.6323], ["Al", 0.032, 0.4407, 0.7835], ["N", 0.8739, 0.4759, 0.5325], ["Al", 0.1508, 0.8735, 0.9195], ["Al", 0.9565, 0.0102, 0.8494], ["N", 0.6411, 0.5681, 0.4465], ["N", 0.5362, 0.8723, 0.5922], ["N", 0.043, 0.3565, 0.4505], ["Al", 0.6082, 0.6896, 0.9285], ["N", 0.329, 0.9118, 0.8194], ["N", 0.2586, 0.2408, 0.9671], ["Al", 0.8828, 0.6535, 0.8083], ["Al", 0.6826, 0.4197, 0.6312], ["Al", 0.1035, 0.1835, 0.9282], ["N", 0.2487, 0.7346, 0.8962], ["N", 0.9574, 0.1887, 0.8213], ["N", 0.6619, 0.0393, 0.9669]]}, "structure_after_r2scan": {"lattice_angstrom": [[8.708, 4.354, 0.0], [-4.354, 8.708, 0.0], [0.0, 0.0, 31.249]], "sites_fractional": [["Si", 0.0, 0.0051, 0.4189], ["Si", 0.2918, 0.1029, 0.4193], ["Si", 0.1949, 0.4026, 0.4178], ["Si", 0.5011, 0.5039, 0.4179], ["Si", 0.3918, 0.8025, 0.418], ["Si", 0.6962, 0.9047, 0.418], ["Si", 0.5998, 0.2051, 0.419], ["Si", 0.8928, 0.3015, 0.4182], ["Si", 0.7923, 0.6023, 0.4185], ["Si", 0.0994, 0.7037, 0.4185], ["C", 0.2483, 0.2533, 0.3837], ["C", 0.3461, 0.9538, 0.3842], ["C", 0.4475, 0.6526, 0.3832], ["C", 0.5483, 0.3522, 0.3839], ["C", 0.6455, 0.0525, 0.3838], ["C", 0.749, 0.7543, 0.3838], ["C", 0.8468, 0.4528, 0.384], ["C", 0.9474, 0.1523, 0.3833], ["C", 0.0476, 0.8527, 0.3843], ["C", 0.145, 0.5512, 0.3836], ["Si", 0.0985, 0.2003, 0.3486], ["Si", 0.1982, 0.9009, 0.3488], ["Si", 0.2982, 0.6006, 0.3486], ["Si", 0.399, 0.301, 0.3487], ["Si", 0.4976, 0.0005, 0.3487], ["Si", 0.5989, 0.7008, 0.3486], ["Si", 0.6987, 0.4005, 0.3486], ["Si", 0.7983, 0.1008, 0.3487], ["Si", 0.8993, 0.8014, 0.3487], ["Si", 0.9975, 0.5, 0.3485], ["C", 0.15, 0.05, 0.3135], ["C", 0.45, 0.15, 0.3135], ["C", 0.35, 0.45, 0.3135], ["C", 0.65, 0.55, 0.3135], ["C", 0.55, 0.85, 0.3135], ["C", 0.85, 0.95, 0.3135], ["C", 0.75, 0.25, 0.3135], ["C", 0.05, 0.35, 0.3135], ["C", 0.95, 0.65, 0.3135], ["C", 0.25, 0.75, 0.3135], ["Si", 0.0, 0.0, 0.2787], ["Si", 0.3, 0.1, 0.2787], ["Si", 0.2, 0.4, 0.2787], ["Si", 0.5, 0.5, 0.2787], ["Si", 0.4, 0.8, 0.2787], ["Si", 0.7, 0.9, 0.2787], ["Si", 0.6, 0.2, 0.2787], ["Si", 0.9, 0.3, 0.2787], ["Si", 0.8, 0.6, 0.2787], ["Si", 0.1, 0.7, 0.2787], ["C", 0.25, 0.25, 0.2438], ["C", 0.35, 0.95, 0.2438], ["C", 0.45, 0.65, 0.2438], ["C", 0.55, 0.35, 0.2438], ["C", 0.65, 0.05, 0.2438], ["C", 0.75, 0.75, 0.2438], ["C", 0.85, 0.45, 0.2438], ["C", 0.95, 0.15, 0.2438], ["C", 0.05, 0.85, 0.2438], ["C", 0.15, 0.55, 0.2438], ["Si", 0.1, 0.2, 0.209], ["Si", 0.2, 0.9, 0.209], ["Si", 0.3, 0.6, 0.209], ["Si", 0.4, 0.3, 0.209], ["Si", 0.5, 1.0, 0.209], ["Si", 0.6, 0.7, 0.209], ["Si", 0.7, 0.4, 0.209], ["Si", 0.8, 0.1, 0.209], ["Si", 0.9, 0.8, 0.209], ["Si", 1.0, 0.5, 0.209], ["C", 0.15, 0.05, 0.1742], ["C", 0.45, 0.15, 0.1742], ["C", 0.35, 0.45, 0.1742], ["C", 0.65, 0.55, 0.1742], ["C", 0.55, 0.85, 0.1742], ["C", 0.85, 0.95, 0.1742], ["C", 0.75, 0.25, 0.1742], ["C", 0.05, 0.35, 0.1742], ["C", 0.95, 0.65, 0.1742], ["C", 0.25, 0.75, 0.1742], ["Si", 0.0, 0.0, 0.1393], ["Si", 0.3, 0.1, 0.1393], ["Si", 0.2, 0.4, 0.1393], ["Si", 0.5, 0.5, 0.1393], ["Si", 0.4, 0.8, 0.1393], ["Si", 0.7, 0.9, 0.1393], ["Si", 0.6, 0.2, 0.1393], ["Si", 0.9, 0.3, 0.1393], ["Si", 0.8, 0.6, 0.1393], ["Si", 0.1, 0.7, 0.1393], ["C", 0.25, 0.25, 0.1045], ["C", 0.35, 0.95, 0.1045], ["C", 0.45, 0.65, 0.1045], ["C", 0.55, 0.35, 0.1045], ["C", 0.65, 0.05, 0.1045], ["C", 0.75, 0.75, 0.1045], ["C", 0.85, 0.45, 0.1045], ["C", 0.95, 0.15, 0.1045], ["C", 0.05, 0.85, 0.1045], ["C", 0.15, 0.55, 0.1045], ["Si", 0.1019, 0.1977, 0.0691], ["Si", 0.2018, 0.8983, 0.0696], ["Si", 0.3016, 0.5977, 0.0695], ["Si", 0.4024, 0.2967, 0.0693], ["Si", 0.5017, 0.9975, 0.0693], ["Si", 0.6004, 0.6987, 0.0694], ["Si", 0.7005, 0.3979, 0.0692], ["Si", 0.8011, 0.0968, 0.0692], ["Si", 0.9014, 0.7979, 0.0695], ["Si", 0.0011, 0.4985, 0.0693], ["C", 0.1547, 0.0475, 0.0342], ["C", 0.4548, 0.1468, 0.0337], ["C", 0.3521, 0.4456, 0.0338], ["C", 0.651, 0.5487, 0.0352], ["C", 0.5514, 0.848, 0.0343], ["C", 0.8528, 0.9456, 0.0344], ["C", 0.7523, 0.2458, 0.0342], ["C", 0.0534, 0.3486, 0.0335], ["C", 0.9529, 0.6474, 0.0343], ["C", 0.2534, 0.747, 0.0346], ["Si", 0.005, 0.9918, 0.0001], ["Si", 0.3072, 0.0915, 0.9993], ["Si", 0.204, 0.3923, 0.9995], ["Si", 0.5047, 0.4964, 0.0004], ["Si", 0.4017, 0.799, 0.9993], ["Si", 0.7049, 0.891, 0.9992], ["Si", 0.6067, 0.193, 0.9986], ["Si", 0.9009, 0.3014, 0.9995], ["Si", 0.8022, 0.5993, 0.9993], ["Si", 0.1019, 0.7012, 0.0009], ["Al", 0.754, 0.5965, 0.5532], ["Al", 0.8877, 0.3125, 0.5639], ["N", 0.695, 0.8359, 0.6688], ["Al", 0.4899, 0.0094, 0.4898], ["N", 0.7303, 0.2862, 0.5934], ["N", 0.4445, 0.1577, 0.4503], ["Al", 0.5959, 0.232, 0.5565], ["Al", 0.2918, 0.1079, 0.5573], ["N", 0.7571, 0.0404, 0.7489], ["N", 0.4505, 0.6447, 0.9687], ["N", 0.9595, 0.0981, 0.6744], ["N", 0.8346, 0.9615, 0.5927], ["N", 0.4399, 0.6641, 0.521], ["Al", 0.882, 0.1868, 0.7228], ["Al", 0.1881, 0.3922, 0.705], ["Al", 0.3055, 0.5953, 0.9285], ["Al", 0.3937, 0.3103, 0.4904], ["Al", 0.8518, 0.8889, 0.769], ["N", 0.5386, 0.8278, 0.8931], ["N", 0.128, 0.5554, 0.6727], ["N", 0.942, 0.8217, 0.7172], ["Al", 0.6449, 0.1749, 0.8695], ["Al", 0.0986, 0.1877, 0.6376], ["N", 0.9817, 0.847, 0.8147], ["N", 0.8937, 0.4685, 0.8292], ["N", 0.7592, 0.31, 0.7462], ["N", 0.0495, 0.3065, 0.7399], ["N", 0.0576, 0.0254, 0.8991], ["N", 0.3569, 0.4405, 0.7319], ["Al", 0.0926, 0.1991, 0.4892], ["N", 0.6263, 0.5804, 0.5965], ["N", 0.2198, 0.7051, 0.7543], ["Al", 0.1948, 0.9031, 0.6225], ["N", 0.327, 0.4685, 0.595], ["Al", 0.2137, 0.41, 0.8652], ["N", 0.486, 0.1486, 0.9005], ["Al", 0.5887, 0.7029, 0.4861], ["N", 0.6461, 0.6034, 0.7294], ["N", 0.7227, 0.7733, 0.8039], ["N", 0.3601, 0.9473, 0.9684], ["Al", 0.1835, 0.4071, 0.561], ["N", 0.346, 0.4522, 0.449], ["Al", 0.2989, 0.6064, 0.4859], ["N", 0.9553, 0.1456, 0.971], ["Al", 0.3117, 0.5482, 0.7801], ["N", 0.4224, 0.6708, 0.6656], ["N", 0.1403, 0.0683, 0.4472], ["Al", 0.628, 0.1859, 0.7675], ["Al", 0.3376, 0.7812, 0.7086], ["N", 0.0896, 0.342, 0.9004], ["Al", 0.6803, 0.8579, 0.8548], ["N", 0.9417, 0.1635, 0.5235], ["N", 0.5432, 0.8583, 0.4495], ["N", 0.2393, 0.7527, 0.5907], ["Al", 0.0989, 0.182, 0.7817], ["N", 0.6436, 0.065, 0.5214], ["Al", 0.9368, 0.3276, 0.8694], ["Al", 0.9834, 0.0071, 0.5605], ["Al", 0.8233, 0.0889, 0.9263], ["Al", 0.789, 0.4786, 0.7263], ["N", 0.2501, 0.7401, 0.446], ["N", 0.1631, 0.0214, 0.7585], ["Al", 0.9877, 0.475, 0.6432], ["N", 0.6214, 0.2794, 0.8218], ["N", 0.7682, 0.0085, 0.873], ["Al", 0.3716, 0.9944, 0.769], ["Al", 0.8058, 0.9892, 0.6491], ["N", 0.1955, 0.4327, 0.8098], ["Al", 0.5345, 0.0427, 0.6195], ["Al", 0.7176, 0.4079, 0.9306], ["Al", 0.0725, 0.9665, 0.7064], ["Al", 0.7967, 0.3246, 0.8047], ["N", 0.7399, 0.7417, 0.9701], ["N", 0.5279, 0.3717, 0.6654], ["Al", 0.0647, 0.672, 0.7212], ["N", 0.2146, 0.8867, 0.6775], ["Al", 0.6948, 0.9112, 0.558], ["Al", 0.7897, 0.7089, 0.6965], ["Al", 0.4948, 0.5284, 0.6989], ["Al", 0.6065, 0.9708, 0.7125], ["Al", 0.5257, 0.489, 0.8558], ["Al", 0.9924, 0.5066, 0.4902], ["Al", 0.2753, 0.6108, 0.633], ["N", 0.3711, 0.4458, 0.8956], ["N", 0.8452, 0.9542, 0.4503], ["N", 0.2564, 0.2574, 0.6675], ["N", 0.3494, 0.9661, 0.5238], ["Al", 0.7934, 0.1161, 0.4894], ["N", 0.8458, 0.4488, 0.9729], ["Al", 0.1643, 0.8559, 0.7932], ["N", 0.5556, 0.3475, 0.9692], ["N", 0.4795, 0.8548, 0.7412], ["Al", 0.4148, 0.2912, 0.9281], ["O", 0.1705, 0.55, 0.9728], ["N", 0.8219, 0.512, 0.6665], ["Al", 0.3935, 0.8185, 0.5559], ["N", 0.1516, 0.5562, 0.5198], ["Al", 0.1213, 0.7236, 0.5465], ["Al", 0.5685, 0.7112, 0.7735], ["N", 0.1422, 0.0574, 0.594], ["O", 0.6343, 0.0793, 0.6637], ["N", 0.2358, 0.2608, 0.5226], ["Al", 0.8906, 0.8047, 0.4894], ["N", 0.9444, 0.654, 0.4503], ["N", 0.4748, 0.1288, 0.7404], ["N", 0.5243, 0.3719, 0.525], ["N", 0.0411, 0.348, 0.6017], ["Al", 0.3807, 0.7775, 0.8552], ["N", 0.0589, 0.8441, 0.9715], ["Al", 0.4189, 0.2711, 0.7071], ["Al", 0.3875, 0.3192, 0.6274], ["N", 0.7507, 0.2432, 0.4466], ["N", 0.0193, 0.8554, 0.5262], ["Al", 0.5019, 0.9871, 0.9267], ["N", 0.732, 0.7569, 0.5203], ["N", 0.65, 0.5416, 0.8969], ["N", 0.7868, 0.2609, 0.9026], ["N", 0.4545, 0.6199, 0.8169], ["N", 0.9338, 0.578, 0.7542], ["N", 0.4387, 0.1725, 0.592], ["Al", 0.4792, 0.5153, 0.56], ["Al", 0.5753, 0.7369, 0.6332], ["Al", 0.0287, 0.4437, 0.7839], ["N", 0.8754, 0.4775, 0.5332], ["Al", 0.1428, 0.8709, 0.9181], ["Al", 0.9518, 0.0129, 0.8491], ["N", 0.6412, 0.5676, 0.4464], ["N", 0.5349, 0.874, 0.5927], ["N", 0.0432, 0.3564, 0.4504], ["Al", 0.6068, 0.6893, 0.9286], ["N", 0.3249, 0.913, 0.8204], ["N", 0.2579, 0.2412, 0.9676], ["Al", 0.8793, 0.6555, 0.809], ["Al", 0.6808, 0.4205, 0.6318], ["Al", 0.1022, 0.1841, 0.9286], ["N", 0.2443, 0.7328, 0.8962], ["N", 0.9541, 0.1917, 0.8218], ["N", 0.6621, 0.0395, 0.9672]]}, "definitions": "The barrier for holes is the channel's valence edge less the insulator's, and that for electrons is the insulator's conduction edge less the channel's. By our own rule, the glass's valence edge passes over one filled level for every 20 anions, which in oxides usually puts it 0.2 to 0.7 eV under the highest, and with nitrogen can put it further. Its conduction edge passes over up to as many empty levels that are spread over fewer than ten atoms.", "run_times": ["r²SCAN and HSE06 on the channel's crystal in our DFT code (8 atoms): 9 s on 16 vCPUs (AMD EPYC).", "melt, quench and vibrations of the glass with PET-MAD, 6 runs (142 atoms): 3,089 to 3,964 s each on 4 vCPUs (AMD EPYC).", "r²SCAN relaxation of the glass in our DFT code, 6 runs (142 atoms): 77 to 174 s each on 16 vCPUs (AMD EPYC, Intel Xeon).", "levels of the glass in our DFT code, once with HSE06 and twice with dielectric-dependent PBE0, 6 runs (142 atoms): 147 to 551 s each on 16 vCPUs (AMD EPYC, Intel Xeon).", "melt and quench of the insulator on the channel with PET-MAD, 10 runs (268 atoms): 891 to 1,949 s each on 16 vCPUs (AMD EPYC, Intel Xeon).", "r²SCAN relaxation of the stack in our DFT code, 10 runs (268 atoms): 69 to 208 s each on 16 vCPUs (AMD EPYC, Intel Xeon)."]}